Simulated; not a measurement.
{"material": "amorphous Ti₅₅Al₂₇Nb₁₈", "nominal_atomic_percent": {"Al": 27.0, "Nb": 18.0, "Ti": 55.0}, "how_its_cells_were_made": "The learned potential PET-MAD-S 1.6 cooled 6 melts of about 100 atoms (starting temperature 2000 to 2200 K) at 22 to 210 K/ps, with its pressure corrected to DFT's, to 45% of their starting temperature, and then to 300 K in a few ps. VASP, in r²SCAN at one k-point, without spin, then relaxed each glass's atoms and volume at 0 K. So fast a quench leaves more disorder than a real glass has, and the composition may really crystallise or unmix.", "cell": "Number 3 of 6. One cell's values scatter about the glass's.", "atoms_in_the_cell": {"Al": 26, "Nb": 18, "Ti": 54}, "structure": {"method": "A learned potential's quench, relaxed in r²SCAN by VASP.", "cubic_cell_side_angstrom": 11.877, "positions_angstrom": {"Al": [[0.3, 6.81, 1.65], [0.19, 9.87, 6.14], [11.66, 5.83, 4.59], [10.51, 5.9, 9.77], [11.19, 0.58, 0.55], [8.0, 11.34, 4.82], [7.52, 1.82, 9.28], [11.49, 2.16, 7.51], [10.02, 9.69, 4.33], [9.34, 2.44, 1.57], [4.86, 10.25, 9.02], [8.48, 3.27, 11.12], [7.81, 6.88, 1.03], [2.29, 4.81, 1.23], [3.98, 3.85, 8.2], [9.07, 4.63, 3.12], [11.63, 11.43, 8.17], [3.92, 5.65, 6.02], [6.26, 1.39, 5.67], [9.21, 8.44, 9.48], [5.4, 6.2, 8.63], [1.39, 10.59, 10.03], [5.36, 9.21, 1.54], [7.16, 6.46, 3.51], [6.39, 6.36, 6.12], [0.85, 8.65, 11.5]], "Nb": [[4.86, 7.8, 4.1], [10.88, 3.2, 5.13], [6.9, 4.1, 1.44], [9.8, 7.33, 2.98], [8.54, 2.13, 4.17], [10.34, 7.7, 6.21], [2.0, 3.34, 3.68], [2.37, 6.44, 3.65], [2.23, 6.0, 8.42], [2.87, 0.41, 3.43], [0.05, 8.37, 8.66], [9.27, 10.06, 7.22], [9.35, 3.82, 8.5], [11.67, 4.19, 2.32], [1.59, 4.14, 6.26], [10.22, 7.65, 11.81], [3.93, 0.07, 6.24], [11.46, 3.25, 11.62]], "Ti": [[8.9, 5.13, 5.71], [2.86, 9.54, 2.57], [0.79, 1.31, 10.29], [11.71, 1.61, 3.11], [10.89, 9.61, 1.59], [2.86, 3.11, 10.62], [8.58, 0.29, 11.75], [0.5, 8.38, 3.83], [5.03, 2.0, 3.26], [2.37, 1.54, 8.09], [9.89, 5.18, 0.55], [1.34, 0.93, 5.68], [5.24, 6.42, 1.44], [8.54, 6.4, 7.84], [3.52, 0.43, 10.55], [7.9, 11.02, 9.38], [10.59, 10.42, 10.68], [2.95, 8.04, 9.47], [6.27, 10.64, 6.75], [11.34, 5.43, 7.24], [6.0, 10.92, 11.42], [1.65, 7.5, 6.33], [5.17, 1.31, 8.33], [2.78, 9.69, 5.02], [10.56, 0.36, 5.45], [7.7, 9.29, 2.77], [7.01, 0.49, 2.12], [10.04, 1.24, 9.66], [8.68, 1.45, 6.96], [6.82, 3.77, 7.36], [1.54, 11.07, 0.85], [8.19, 9.43, 0.03], [6.52, 3.96, 4.53], [4.45, 8.39, 6.86], [6.05, 1.6, 11.58], [9.5, 11.76, 2.6], [1.88, 2.02, 1.15], [2.9, 7.42, 0.94], [4.2, 0.1, 1.28], [0.99, 6.0, 10.98], [4.41, 3.25, 0.93], [3.85, 5.66, 10.89], [5.77, 8.01, 10.85], [0.66, 3.92, 9.17], [3.55, 9.68, 11.42], [5.32, 10.7, 3.97], [7.78, 6.03, 10.42], [2.44, 10.22, 7.72], [4.37, 4.77, 3.37], [3.89, 2.76, 5.69], [5.85, 3.81, 10.25], [6.93, 8.57, 8.19], [7.64, 8.57, 5.35], [0.58, 11.06, 3.58]]}}, "density": {"method": "The volume that VASP's r²SCAN gave after the learned potential's quench.", "known_error": "Against 31 measured amorphous metals it was 3% high on average, and its root-mean-square error in a change was 9%.", "g_per_cm3": 4.91}, "resistivity": {"method": "Calculated by the Kubo–Greenwood formula, in r²SCAN without spin, by our plane-wave PAW DFT code, at 500 eV on a shifted 3×3×3 mesh. The formula's delta function is broadened to a half-width of 0.1 eV at 1/e of its height. The conductivity is averaged over the axes. The structure is VASP's relaxed one, with no thermal motion, so the temperature enters only by the Fermi function. Spin–orbit coupling, localisation beyond the cell, and a real sample's impurities, voids and surfaces are left out.", "known_error": "It narrowly missed our bar on 93 measured amorphous metals with under 40% of Mn, Fe and Co. It was about 10% low on average, and the root-mean-square error of the logarithm was 26% (32% among films), against 53% for one constant. By a split made afterwards, the 71 that are based on transition metals give 21% against 28%, with 83% of clearly different pairs in the right order, where our bar is 85%. All ten that measure over 300 µΩ cm came out at 0.4 to 0.7 of that. Only one of the 93 held nitrogen, and none was a boride or phosphide of an early transition metal.", "cautions": ["Some of these results are doubtful; see the notes after them."], "at_300_k_microohm_cm": 187.0, "at_other_broadenings_microohm_cm": {"0.05 eV": 194.0, "0.2 eV": 180.0, "0.4 eV": 172.0}, "notes_on_the_results": {"cautions": ["In this cell, Bragg reflections are stronger than in most of our glasses, and such partial order can lower the resistivity.", "In this cell, the program found no broadening at which the conductivity is level at 300 K.", "Among the checked alloys that were calculated at 100 to 200 µΩ cm, one constant did as well as this method (22%), so a small difference from another such alloy may not be real."]}}, "density_of_states": {"method": "Our sums over the same levels, in r²SCAN without spin, by our plane-wave PAW DFT code, each broadened by exp(−x²/s²) with s = 0.15 eV, and counting both spins.", "known_error": "It wasn't checked against measurements. A measured Sommerfeld coefficient is larger than the bare one, by the electrons' coupling to vibrations and spins.", "at_the_fermi_level_per_ev_and_atom": 0.96}, "run_times": ["r²SCAN ground state and Kubo–Greenwood sums in our DFT code (98 atoms): 205 s on 16 vCPUs (AMD EPYC)."]}